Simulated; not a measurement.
{"formula": "C15H15N3O3S", "space_group": "P-1", "property": "electric field gradients and quadrupole couplings", "method": {"name": "r²SCAN+rVV10", "program": "dft", "known_error": "In our tests on 74 crystals, 83 quadrupole couplings of various elements lay typically 10% from the measured ones, and within 25% four times in five, though small ones can be far off."}, "notes": ["The gradients are for atoms at rest. Vzz is the tensor's principal value of largest size. A coupling is the size of eQVzz/h, for the isotope's tabulated quadrupole moment Q (Stone, IAEA, INDC(NDS)-0833, 2021). A site's number counts its element's sites in the structure's order.", "Our tests had no ²H, and no ¹⁴N in a molecule. Where water or a CH₃, NH₃ or NH₄ group turns, a measured coupling is an average, and can be far smaller.", "The remaining notes are on the crystal's structure and ground state.", "In a crystal of molecules, the gap in r²SCAN+rVV10 was typically 35 to 45% narrower than by G₀W₀ in our tests."], "caution": "Some of these results are doubtful; see the notes after them.", "values": {"sites": {"C1": {"Vzz_1e21_V_per_m2": 2.58, "asymmetry": 0.17}, "C2": {"Vzz_1e21_V_per_m2": 3.34, "asymmetry": 0.63}, "C3": {"Vzz_1e21_V_per_m2": 3.15, "asymmetry": 0.17}, "C4": {"Vzz_1e21_V_per_m2": 2.63, "asymmetry": 0.38}, "C5": {"Vzz_1e21_V_per_m2": -2.57, "asymmetry": 0.26}, "C6": {"Vzz_1e21_V_per_m2": 2.18, "asymmetry": 0.63}, "C7": {"Vzz_1e21_V_per_m2": 3.56, "asymmetry": 0.02}, "C8": {"Vzz_1e21_V_per_m2": 3.22, "asymmetry": 0.04}, "C9": {"Vzz_1e21_V_per_m2": 3.07, "asymmetry": 0.28}, "C10": {"Vzz_1e21_V_per_m2": -1.78, "asymmetry": 0.79}, "C11": {"Vzz_1e21_V_per_m2": 2.86, "asymmetry": 0.16}, "C12": {"Vzz_1e21_V_per_m2": 3.46, "asymmetry": 0.03}, "C13": {"Vzz_1e21_V_per_m2": 2.96, "asymmetry": 0.15}, "C14": {"Vzz_1e21_V_per_m2": 2.73, "asymmetry": 0.13}, "C15": {"Vzz_1e21_V_per_m2": 2.78, "asymmetry": 0.31}, "H1": {"Vzz_1e21_V_per_m2": 2.87, "asymmetry": 0.05, "isotope": "2H", "quadrupole_coupling_size_MHz": 0.199, "highest_NQR_line_MHz": 0.151}, "H2": {"Vzz_1e21_V_per_m2": 2.89, "asymmetry": 0.06, "isotope": "2H", "quadrupole_coupling_size_MHz": 0.2, "highest_NQR_line_MHz": 0.153}, "H3": {"Vzz_1e21_V_per_m2": 2.88, "asymmetry": 0.05, "isotope": "2H", "quadrupole_coupling_size_MHz": 0.199, "highest_NQR_line_MHz": 0.152}, "H4": {"Vzz_1e21_V_per_m2": 2.93, "asymmetry": 0.07, "isotope": "2H", "quadrupole_coupling_size_MHz": 0.202, "highest_NQR_line_MHz": 0.156}, "H5": {"Vzz_1e21_V_per_m2": 2.84, "asymmetry": 0.06, "isotope": "2H", "quadrupole_coupling_size_MHz": 0.196, "highest_NQR_line_MHz": 0.15}, "H6": {"Vzz_1e21_V_per_m2": 3.34, "asymmetry": 0.22, "isotope": "2H", "quadrupole_coupling_size_MHz": 0.231, "highest_NQR_line_MHz": 0.186}, "H7": {"Vzz_1e21_V_per_m2": 2.78, "asymmetry": 0.09, "isotope": "2H", "quadrupole_coupling_size_MHz": 0.192, "highest_NQR_line_MHz": 0.148}, "H8": {"Vzz_1e21_V_per_m2": 2.84, "asymmetry": 0.07, "isotope": "2H", "quadrupole_coupling_size_MHz": 0.196, "highest_NQR_line_MHz": 0.151}, "H9": {"Vzz_1e21_V_per_m2": 3.19, "asymmetry": 0.17, "isotope": "2H", "quadrupole_coupling_size_MHz": 0.221, "highest_NQR_line_MHz": 0.175}, "H10": {"Vzz_1e21_V_per_m2": 2.89, "asymmetry": 0.04, "isotope": "2H", "quadrupole_coupling_size_MHz": 0.199, "highest_NQR_line_MHz": 0.152}, "H11": {"Vzz_1e21_V_per_m2": 2.95, "asymmetry": 0.2, "isotope": "2H", "quadrupole_coupling_size_MHz": 0.204, "highest_NQR_line_MHz": 0.163}, "H12": {"Vzz_1e21_V_per_m2": 2.87, "asymmetry": 0.05, "isotope": "2H", "quadrupole_coupling_size_MHz": 0.198, "highest_NQR_line_MHz": 0.151}, "H13": {"Vzz_1e21_V_per_m2": 2.79, "asymmetry": 0.06, "isotope": "2H", "quadrupole_coupling_size_MHz": 0.193, "highest_NQR_line_MHz": 0.147}, "H14": {"Vzz_1e21_V_per_m2": 2.76, "asymmetry": 0.06, "isotope": "2H", "quadrupole_coupling_size_MHz": 0.191, "highest_NQR_line_MHz": 0.146}, "H15": {"Vzz_1e21_V_per_m2": 2.65, "asymmetry": 0.04, "isotope": "2H", "quadrupole_coupling_size_MHz": 0.183, "highest_NQR_line_MHz": 0.139}, "O1": {"Vzz_1e21_V_per_m2": -14.7, "asymmetry": 0.3, "isotope": "17O", "quadrupole_coupling_size_MHz": 9.08, "highest_NQR_line_MHz": 2.68}, "O2": {"Vzz_1e21_V_per_m2": -12.2, "asymmetry": 0.86, "isotope": "17O", "quadrupole_coupling_size_MHz": 7.55, "highest_NQR_line_MHz": 2.04}, "O3": {"Vzz_1e21_V_per_m2": 13.3, "asymmetry": 0.1, "isotope": "17O", "quadrupole_coupling_size_MHz": 8.24, "highest_NQR_line_MHz": 2.47}, "N1": {"Vzz_1e21_V_per_m2": -6.95, "asymmetry": 0.47, "Vzz_axis": "at 83° to the line to its nearest atom, an H", "isotope": "14N", "quadrupole_coupling_size_MHz": 3.43, "highest_NQR_line_MHz": 2.98}, "N2": {"Vzz_1e21_V_per_m2": -6.67, "asymmetry": 0.41, "Vzz_axis": "at 89° to the line to its nearest atom, an H", "isotope": "14N", "quadrupole_coupling_size_MHz": 3.29, "highest_NQR_line_MHz": 2.81}, "N3": {"Vzz_1e21_V_per_m2": 7.76, "asymmetry": 0.2, "Vzz_axis": "at 44° to its shortest bond (to C)", "isotope": "14N", "quadrupole_coupling_size_MHz": 3.84, "highest_NQR_line_MHz": 3.07}, "S": {"Vzz_1e21_V_per_m2": -2.63, "asymmetry": 0.29, "isotope": "33S", "quadrupole_coupling_size_MHz": 4.41, "highest_NQR_line_MHz": 2.23}}}, "structure": {"cell": {"a": 8.477, "b": 8.91, "c": 10.444, "alpha": 74.4, "beta": 83.21, "gamma": 69.2}, "sites": [["C", "2i", 0.0226, 0.3062, 0.4653], ["C", "2i", 0.0206, 0.0917, 0.7901], ["C", "2i", 0.0524, 0.3414, 0.8269], ["C", "2i", 0.091, 0.1393, 0.3066], ["C", "2i", 0.0743, 0.8614, 0.6867], ["C", "2i", 0.1068, 0.1685, 0.8562], ["C", "2i", 0.1396, 0.2197, 0.383], ["C", "2i", 0.1299, 0.4205, 0.8835], ["C", "2i", 0.1442, 0.686, 0.5308], ["C", "2i", 0.1926, 0.7717, 0.6039], ["C", "2i", 0.2379, 0.0755, 0.9447], ["C", "2i", 0.2586, 0.3277, 0.9731], ["C", "2i", 0.3117, 0.1558, 0.0038], ["C", "2i", 0.4631, 0.7653, 0.4171], ["C", "2i", 0.4894, 0.4404, 0.2038], ["H", "2i", 0.0499, 0.5873, 0.2412], ["H", "2i", 0.0609, 0.3672, 0.5267], ["H", "2i", 0.089, 0.5545, 0.8591], ["H", "2i", 0.1793, 0.0777, 0.2385], ["H", "2i", 0.2695, 0.2151, 0.3769], ["H", "2i", 0.2448, 0.9054, 0.7814], ["H", "2i", 0.2357, 0.616, 0.4682], ["H", "2i", 0.2792, 0.9411, 0.9704], ["H", "2i", 0.2945, 0.6633, 0.1878], ["H", "2i", 0.3167, 0.3894, 0.0194], ["H", "2i", 0.3892, 0.6149, 0.0376], ["H", "2i", 0.4106, 0.084, 0.075], ["H", "2i", 0.3652, 0.8654, 0.3563], ["H", "2i", 0.4181, 0.2098, 0.5982], ["H", "2i", 0.4781, 0.6462, 0.3987], ["O", "2i", 0.1285, 0.84, 0.2412], ["O", "2i", 0.4031, 0.6574, 0.8558], ["O", "2i", 0.4146, 0.9139, 0.612], ["N", "2i", 0.1201, 0.9456, 0.7626], ["N", "2i", 0.3837, 0.5857, 0.1393], ["N", "2i", 0.4702, 0.4068, 0.3415], ["S", "2i", 0.4068, 0.7651, 0.5851]], "relaxed_in": "r²SCAN+rVV10", "starting_structure": "a measured one from the Crystallography Open Database"}, "ground_state": {"method": "r²SCAN+rVV10", "program": "dft", "energy_above_hull_meV_per_atom": 220, "magnetic_order": "none"}, "notes_on_the_results": {"notes": ["By Löwdin's projections, N1's p orbital along the axis of Vzz holds 1.58 electrons, and the two across it 1.24 each on average; N2's p orbital along the axis of Vzz holds 1.65 electrons, and the two across it 1.30 each on average; N3's p orbital along the axis of Vzz holds 1.12 electrons, and the two across it 1.55 each on average. These counts move charge from anions to cations, so they compare only between sites with like neighbours, and to about 0.03 electron. In our tests such counts followed large changes of a gradient, but not always those of about 10%.", "Where the asymmetry is near 1, Vzz's sign and axis say little.", "The remaining notes are on the crystal's structure and ground state.", "Its volume ends 6% smaller than in the measured structure from which it began. The calculation leaves out thermal and zero-point expansion."]}, "run_times": {"this_property": ["r²SCAN+rVV10 single point with electric field gradients (74 atoms, 64 k-points): 68 s on 16 vCPUs (AMD EPYC).", "r²SCAN+rVV10 single point (74 atoms, 64 k-points): 1.8 min on 16 vCPUs (Intel Xeon).", "Together these used 46 vCPU-minutes."]}}